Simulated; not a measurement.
{"what": "The passage of one Cs atom through monolayer 1T-HfSe₂ with no defect.", "series": ["Metals through monolayer 1T-HfSe₂ with no defect (the metal changes)", "Cs through openings in monolayer 1T-HfSe₂ (the opening changes)", "Cs through sheets with no defect (the sheet changes)"], "method": "Plane-wave PAW DFT in our DFT code, with a smooth cutoff about 450 eV, Gaussian smearing of 0.01 eV, a dipole correction and a search for lower electronic states at each minimum and top. Structures, and every value that names no other method, are from r²SCAN+rVV10 on Γ alone, at its own lattice constant. The values of HSE06+rVV10, rev-vdW-DF2, RPBE are single points at those structures, and not their own minima or saddles. HSE06's rVV10 has our DFT code's own fitted damping. RPBE has no dispersion. Each value under energies includes the change that r²SCAN+rVV10 gave on a Γ-centred 3×3 k-mesh. The periodic cell is neutral, with one guest, and the sheet free-standing, with no substrate, metal film or field. Energies are static, with no zero-point or thermal terms, and with collinear spin and no spin–orbit coupling.", "search": "The learned potential PET-MAD-S 1.6 proposed the structures: it dropped the atom on up to ten spots of each face (or of one, where they're alike) and put it at 16 random places in the sheet, all within 2.5 Å of the cell's middle, and relaxed 4 ways through, of which 1 had its minima relaxed in DFT. The minima and tops given here were then relaxed in r²SCAN+rVV10, with every atom free and the cell fixed, the tops by a climbing elastic band. The atom was also dropped on any of the usual sites that those lacked in r²SCAN+rVV10 itself. The path is the lowest over all those hops, which may be joined through copies by symmetry. Hops that looked far lower than the highest weren't climbed. No path was tried on which the atom stays behind in place of one of the sheet's, so a lower route may exist. The landings and the path were chosen on the coarser k-mesh. In choosing the deepest minimum, one more within 0.15 eV of the lowest was also compared on the finer one.", "lab_check": "The barriers are unchecked, as we found no measured one for a metal's passage through a known opening. Against related measurements, mostly on supported sheets or bulk crystals, r²SCAN+rVV10 missed two of our marks. Taking a top under the free atom's energy plus 0.3 eV as passable, it gave 4 of 5 reported outcomes (3 of them inferred with DFT's help), but not the only one that was blocked, Au at bilayer silica. For K on graphene it gave a binding 46% (0.46 eV) stronger, and a height just over 7% lower, than those on graphite, against marks of 25% and 7%. It met our marks on 6 bond lengths in graphene's holes (1.2% off on average; 4 are EXAFS fits of N-doped carbon powders) and on adatoms' sites and magnetism (5 of 6 right, but not Co's site).", "known_errors": "The search can miss a lower path or minimum. A second one, with other random starts and twice the effort, moved 5 of 58 random cases' barriers by over 0.1 eV: one down by 0.4 eV (53%), and four up by 8 to 14%. Another learned potential led DFT to a barrier over 0.1 eV lower in 2 of 27 (by 4 to 5%), and to such a deeper minimum in 1 of 28 (by 7% of its binding). Cells about twice as large moved 10 barriers by 0.05 eV on average (1.5% of their mean, but 45% of the smallest), and their binding energies by up to 7%, though the cases that depend most on the k-mesh weren't among them. In 4 cases VASP, on the same structures, differed by up to 0.02 eV in the barrier (at most 8%) and up to 0.13 eV in the binding energy (29% of that one).", "definitions": "A minimum counts if the guest has pulled none of the sheet's atoms from its place, or else only where no other was found. A landing is the lowest such one that an atom dropped from that side relaxed into, which can lie within the sheet, or at which the proposed paths stopped at over 2.1 Å from the middle on that side, if the way from there has the same top. A barrier is the path's top over that landing, so it leaves out the energy to get away again afterwards. The binding energy is the free atom's and the empty sheet's, less that of the deepest minimum that counts, which needn't lie on the path. A height is over the sheet's middle plane, as that lies about the atom. The solid metal is bcc Cs.", "doubts": ["Some of these results are doubtful; see the notes after them."], "empty_sheet": {"cell": "Hf16Se32", "unstrained_lattice_constant_A": 3.755, "faces_are_alike": true, "widest_straight_channel_radius_to_the_nuclei_A": 1.24, "cell_moment_muB": {"r²SCAN+rVV10": 0.0, "HSE06+rVV10": 0.0, "rev-vdW-DF2": 0.0, "RPBE": 0.0}, "highest_filled_and_lowest_empty_level_from_the_upper_vacuum_eV": {"r²SCAN+rVV10": [-5.88, -4.96], "HSE06+rVV10": [-6.13, -4.84]}}, "free_atom_moment_muB": {"r²SCAN+rVV10": 1.0, "HSE06+rVV10": 1.0, "rev-vdW-DF2": 1.0, "RPBE": 1.0}, "energies": {"barrier_from_above_eV": {"r²SCAN+rVV10": 7.83, "HSE06+rVV10": 7.7, "rev-vdW-DF2": 6.97, "RPBE": 7.08}, "binding_energy_eV": {"r²SCAN+rVV10": 2.88, "HSE06+rVV10": 2.8, "rev-vdW-DF2": 2.7, "RPBE": 2.32}, "top_over_the_free_atom_eV": {"r²SCAN+rVV10": 4.96, "HSE06+rVV10": 4.9, "rev-vdW-DF2": 4.28, "RPBE": 4.77}, "deepest_minimum_over_the_solid_metal_eV": {"r²SCAN+rVV10": -2.1}, "top_over_the_solid_metal_eV": {"r²SCAN+rVV10": 5.73}}, "agreement": {"barrier_from_above": "The 4 functionals span 0.86 eV (11% of r²SCAN+rVV10's value), and agree on the sign.", "binding_energy": "The 4 functionals span 0.56 eV (19% of r²SCAN+rVV10's value), and agree on the sign.", "top_over_the_free_atom": "The 4 functionals span 0.68 eV (14% of r²SCAN+rVV10's value), and agree on the sign."}, "rates": {"about": "log₁₀ of the passages a second of an atom at the upper landing, by Arrhenius's law with an assumed, and not calculated, attempt frequency of 10¹³ per second. It leaves out getting away on the far side, and the atom's leaving by easier ways.", "at_100_C": {"r²SCAN+rVV10": -92.8, "HSE06+rVV10": -91.0, "rev-vdW-DF2": -81.1, "RPBE": -82.6, "spread_in_decades": 11.6}, "at_400_C": {"r²SCAN+rVV10": -45.6, "HSE06+rVV10": -44.6, "rev-vdW-DF2": -39.2, "RPBE": -40.0, "spread_in_decades": 6.4}}, "landing_from_above": {"height_A": 4.26, "nearest_neighbours_A": {"Se": [3.47, 3.47, 3.48]}, "guest_hirshfeld_moment_muB": 0.0, "guest_bader_charge_e": 0.89, "largest_move_of_a_sheet_atom_A": 0.06, "cell_moment_muB": {"r²SCAN+rVV10": 1.0, "HSE06+rVV10": 1.0, "rev-vdW-DF2": 1.0, "RPBE": 1.0}, "about_the_moments": "On the finer k-mesh r²SCAN+rVV10 gives the cell 0.35 μB, so these moments, and the splitting of any levels, come partly from the coarser one.", "highest_filled_and_lowest_empty_level_from_the_upper_vacuum_eV": {"r²SCAN+rVV10": [-3.68, -3.61], "HSE06+rVV10": [-3.73, -3.5]}}, "top_of_the_path": {"height_A": 0.22, "nearest_neighbours_A": {"Hf": [2.85, 3.29, 3.29, 4.07, 4.07], "Se": [2.99, 3.31, 3.31, 3.32, 3.32, 3.36]}, "guest_hirshfeld_moment_muB": 0.0, "guest_bader_charge_e": 0.64, "sheet_bonds_opened": ["Hf–Se from 2.67 to 5.22 Å", "Hf–Se from 2.67 to 5.86 Å", "Hf–Se from 2.67 to 5.22 Å"], "largest_move_of_a_sheet_atom_A": 1.83, "cell_moment_muB": {"r²SCAN+rVV10": 1.0, "HSE06+rVV10": 1.0, "rev-vdW-DF2": 1.0, "RPBE": 1.0}, "about_the_moments": "On the finer k-mesh r²SCAN+rVV10 gives the cell 0.33 μB, so these moments, and the splitting of any levels, come partly from the coarser one.", "highest_filled_and_lowest_empty_level_from_the_upper_vacuum_eV": {"r²SCAN+rVV10": [-5.04, -4.89], "HSE06+rVV10": [-5.11, -4.77]}, "energy_of_bending_the_sheet_alone_eV": 4.97}, "path": {"about": "From above to below, in r²SCAN+rVV10, without the finer mesh. Energies count from the landing from above, and the images' include the smearing's entropy.", "steps": [{"minimum_eV": 0.0, "height_A": 4.26, "nearest_neighbours_A": {"Se": [3.47, 3.47, 3.48]}}, {"hop": "climbed", "top_eV": 7.06, "images_height_A": [4.26, 4.52, 3.75, 0.22, -1.81, -3.8, -4.57, -4.35, -4.26], "images_eV": [0.0, 1.7, 4.77, 7.06, 6.44, 3.85, 1.4, 0.03, 0.0], "images_cell_moment_muB": [1.0, 1.0, 1.0, 1.0, 1.0, 1.0, 1.0, 1.0, 1.0]}, {"minimum_eV": 0.0, "height_A": -4.26, "nearest_neighbours_A": {"Se": [3.47, 3.47, 3.48]}}]}, "structures": {"about": "Cartesian positions in Å, from r²SCAN+rVV10, of the guest and of 24 of the sheet's atoms about its way.", "cell": [[15.019, 0.0, 0.0], [-7.51, 13.007, 0.0], [0.0, 0.0, 17.0]], "empty": ["Hf -0.94 1.63 0.00", "Se 0.94 0.54 1.56", "Se -0.94 -0.54 -1.55", "Se -0.94 3.79 1.56", "Se -2.82 2.71 -1.56", "Hf 2.82 -4.88 0.00", "Hf 0.94 -1.63 0.00", "Se 2.82 -2.71 1.55", "Se 0.94 -3.79 -1.56", "Hf 2.81 1.63 0.00", "Se 4.69 0.54 1.56", "Se 2.82 -0.54 -1.56", "Hf 0.94 4.88 0.00", "Se 2.82 3.79 1.55", "Se 0.94 2.71 -1.56", "Hf 4.69 -1.62 0.00", "Se -4.69 -2.71 1.56", "Hf -4.69 1.62 0.00", "Se -2.82 0.54 1.56", "Se -4.69 -0.54 -1.56", "Hf -0.94 -4.88 0.00", "Hf -2.82 -1.62 0.00", "Se -0.94 -2.71 1.56", "Se -2.82 -3.79 -1.55"], "landing_from_above": ["Cs -0.94 -0.54 4.24", "Hf -0.94 1.65 -0.05", "Se 0.95 0.55 1.53", "Se -0.93 -0.54 -1.56", "Se -0.94 3.78 1.56", "Se -2.82 2.72 -1.56", "Hf 2.82 -4.88 0.01", "Hf 0.96 -1.64 -0.05", "Se 2.80 -2.70 1.56", "Se 0.94 -3.80 -1.56", "Hf 2.84 1.64 -0.03", "Se 4.68 0.54 1.57", "Se 2.83 -0.53 -1.58", "Hf 0.94 4.88 0.00", "Se 2.81 3.78 1.58", "Se 0.95 2.72 -1.57", "Hf 4.70 -1.63 0.01", "Se -4.68 -2.70 1.55", "Hf -4.73 1.64 -0.02", "Se -2.82 0.55 1.53", "Se -4.70 -0.53 -1.58", "Hf -0.94 -4.92 -0.02", "Hf -2.83 -1.64 -0.05", "Se -0.94 -2.72 1.54", "Se -2.82 -3.81 -1.57"], "top_of_the_path": ["Cs -0.49 -0.80 0.28", "Hf -1.51 1.91 -1.29", "Se 1.55 0.33 2.64", "Se -1.62 -0.15 -2.82", "Se -1.17 3.46 0.96", "Se -3.32 3.23 -2.39", "Hf 3.02 -5.04 0.37", "Hf 1.69 -2.06 1.61", "Se 3.69 -3.21 2.42", "Se 1.08 -3.57 -0.64", "Hf 2.86 1.45 0.72", "Se 5.03 0.53 1.90", "Se 2.69 -0.78 -0.64", "Hf 0.95 4.76 -0.12", "Se 2.65 3.91 1.73", "Se 1.10 2.36 -1.37", "Hf 4.93 -1.72 0.37", "Se -4.52 -2.34 0.96", "Hf -5.12 1.87 -0.73", "Se -3.08 0.69 0.45", "Se -5.39 -0.37 -2.39", "Hf -0.77 -4.83 0.72", "Hf -3.35 -1.27 -1.29", "Se -0.45 -3.13 2.64", "Se -2.43 -3.76 -1.37"]}, "notes_on_the_results": {"doubts": ["The finer k-mesh moved r²SCAN+rVV10's barrier from 7.06 to 7.83 eV, so it probably depends on the cell's size too. On that mesh the guest leaves a band partly filled, which at this coverage costs an energy that a lone atom wouldn't pay."]}, "run_times": ["relaxation with r²SCAN+rVV10 in our DFT code (3 atoms): 8 s on 8 vCPUs (AMD EPYC).", "starting structures, relaxed by the learned potential PET-MAD-S 1.6 (48 atoms): 27 s on 4 vCPUs (AMD EPYC).", "r²SCAN+rVV10 relaxations in our DFT code, with searches for lower electronic states, 8 runs (48 to 49 atoms): 54 to 598 s each on 16 vCPUs (AMD EPYC, Intel Xeon).", "a search for resting places and paths, by the learned potential PET-MAD-S 1.6 (49 atoms): 427 s on 8 vCPUs (AMD EPYC).", "r²SCAN+rVV10 climbing elastic band in our DFT code, with a search for lower electronic states at its top (49 atoms): 761 s on 16 vCPUs (AMD EPYC).", "single points in our DFT code, with searches for lower electronic states, by r²SCAN+rVV10, rev-vdW-DF2, RPBE, 5 runs (1 to 49 atoms): 65 to 2,363 s each on 16 vCPUs (AMD EPYC, AMD EPYC 9755, Intel Xeon).", "HSE06+rVV10 single point in our DFT code, started from r²SCAN+rVV10's, with searches for lower electronic states, 2 runs (49 atoms): 36 to 47 s each on one H100.", "single points in our DFT code, with searches for lower electronic states, by r²SCAN+rVV10 (48 atoms): 46 s on 16 vCPUs (AMD EPYC).", "HSE06+rVV10 single point in our DFT code, started from r²SCAN+rVV10's, with searches for lower electronic states, 2 runs (1 to 48 atoms): 26 to 27 s each on one H200.", "r²SCAN+rVV10 relaxation of the solid metal in our DFT code (1 atoms): 25 s on 8 vCPUs (Intel Xeon)."]}